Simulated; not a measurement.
{"formula": "Pa6NCl15", "space_group": "Im-3m", "property": "effective masses", "method": {"name": "r²SCAN+rVV10 without spin–orbit coupling or phonons, as the bare bands' conductivity masses, averaged over each edge's carriers at 300 K", "program": "The DFT code and BoltzTraP2 26.3.1"}, "notes": ["The distance to the next band is the least at one k-point, among the states within 0.1 eV of the edge.", "A density-of-states mass is that of one band with both spins which would hold as many carriers.", "The moments are held in their order, which a real crystal may have lost at 300 K. Another order, even of nearly the same energy, can halve or double a heavy mass.", "In reality an actinide's 5f bands are much changed by spin–orbit coupling and by correlation, which are left out, so the figures for any edge that is made of them are only a rough guide.", "Coordinates of k are in the reciprocal axes of the conventional cell.", "The remaining notes are on the crystal's structure and ground state.", "Few compounds of Pa have been made, so a missing competing phase is likelier than usual.", "A partly filled 5f shell has several states in r²SCAN, and a calculation can end in one that is up to 0.1 eV per atom above the lowest, with another gap and another ranking of the magnetic orders.", "r²SCAN puts the filled 5f levels of protactinium too high and the empty ones too low, so the real gap may be much wider than r²SCAN's, as it was by 1.5 to 2 eV in our tests of three dioxides.", "With spin–orbit coupling a gap in r²SCAN+rVV10 is usually too narrow, so it needn't be nearer the real one than the gap without.", "r²SCAN+rVV10 can choose the wrong magnetic order, or give one to a crystal that really has none."], "caution": "Some of these results are doubtful; see the notes after them.", "structure": {"cell": {"a": 10.496}, "sites": [["Pa", "12e", 0.2336, 0, 0], ["N", "2a", 0, 0, 0], ["Cl", "6b", 0, 0.5, 0.5], ["Cl", "24h", 0, 0.2567, 0.2567]], "relaxed_in": "r²SCAN+rVV10", "starting_structure": "a calculated one from the Alexandria database"}, "values": {"electron_mass_mₑ": 4.9, "electron_density_of_states_mass_mₑ": 4.4, "effective_density_of_conduction_states_at_300_K_per_cm3": 2.3e+20, "conduction_bottom_at": "H", "distance_to_the_next_conduction_band_of_its_spin_eV": 0.0, "distance_to_the_conduction_bottom_of_the_other_spin_eV": 0.32, "hole_mass_mₑ": 7.5, "hole_density_of_states_mass_mₑ": 3.3, "effective_density_of_valence_states_at_300_K_per_cm3": 1.5e+20, "valence_top_at": "Γ", "distance_to_the_next_valence_band_of_its_spin_eV": 0.0, "distance_to_the_valence_top_of_the_other_spin_eV": 0.08}, "ground_state": {"method": "r²SCAN+rVV10", "program": "dft", "energy_above_hull_meV_per_atom": 106, "magnetic_order": "ferromagnetic", "kind_of_order_is_decided_in_this_method": false}, "notes_on_the_results": {"notes": ["Those differ slightly, which adds to the error of any difference between the runs, and can by itself fail a check.", "HSE06 puts the valence top near k = (0.47, 0.47, 0.47), so the holes' masses may differ from these.", "HSE06 puts the conduction bottom in the other spin, so the electrons' masses may differ from these.", "The gap of these bands, 0.43 eV, is well under HSE06's, 0.98, so their edges may be other states than the real ones, or have other shapes.", "The remaining notes are on the crystal's structure and ground state.", "The ground state's moments on protactinium are the spins alone, without the orbital moments that spin–orbit coupling brings. The real moments on protactinium, and their order, may be quite different, or they may vanish.", "The magnetic order is undecided, since the lowest states are too close to rank with confidence."], "on_the_method": {"known_error": "We have no test on magnets or on bands as narrow as its electrons' and holes', whose masses depend strongly on the functional, and whose real carriers often hop as small polarons."}}, "run_times": {"this_property": ["r²SCAN+rVV10 single point with band energies, 2 runs (22 atoms, 6×6×6 k-mesh, bands at 10 k-points, spin-polarised): 29 to 76 s each on 16 vCPUs (Intel Xeon).", "r²SCAN+rVV10 single point with band energies, 5 runs (22 atoms, 6×6×6 k-mesh, spin-polarised): from 56 s (bands at 80 k-points) to 14 min (bands at 320 k-points) on 16 vCPUs, summing to 30 min.", "BoltzTraP2, band interpolation and Boltzmann transport (22 atoms, 24 bands, 127 irreducible k-points): 7 s on 4 vCPUs (AMD EPYC).", "Together these used 8.6 vCPU-hours."]}}